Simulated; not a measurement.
{"series": "A free film of polar orthorhombic (Pca2₁) ZrO2 with (100) faces, 4 layers of cations thick, at its crystal's own lattice, with both faces ended alike", "what_changes": "the ending", "about": "These values are gathered from the members' own records, and the series may have further members that aren't given here. A pair of members is compared in the methods that have both. The methods disagree on it if two put it in opposite orders, each by more than any stated margin, and it's otherwise too close to tell if one is within that margin. Signs are counted likewise. A percentage is null where the mean size is within the margin. Agreement between methods doesn't show that they're right.", "quantities": [{"quantity": "the film's gap, in eV", "methods_and_checks": [{"for": ["bare"], "about": "Single points, in VASP unless another code is named, on r²SCAN+rVV10 structures that the learned potential PET-MAD searched, at 0 K with static nuclei. One-shot HSE06 is HSE06's energy and levels on r²SCAN+rVV10's orbitals, without self-consistency. The crystals' ionisation energies in HSE06, one-shot or self-consistent, against 9 from photoemission on oxides and GaN: 7% off on average (our mark is 10%), and 3 are too large in size; the changes between them are 71% off (mark 50%), and 24 of 27 go the right way. This missed our marks. A search with twice the effort, from another seed, found a lower form, by over 0.02 J/m², in 0 of 40 bare films that keep their phase. The largest gain was 0.00 J/m², or 0% of their mean surface energy. The records give the forms so found, but a film with no such start may have missed as much. One-shot gaps are wider than self-consistent ones by 10% in TiO2, 32% in CeO2, and within 5% of them in our other compounds that had both."}, {"for": ["2 × (H2O taken up) on each face"], "about": "Single points, in VASP unless another code is named, on r²SCAN+rVV10 structures that the learned potential PET-MAD searched, at 0 K with static nuclei. One-shot HSE06 is HSE06's energy and levels on r²SCAN+rVV10's orbitals, without self-consistency. The crystals' ionisation energies in HSE06, one-shot or self-consistent, against 9 from photoemission on oxides and GaN: 7% off on average (our mark is 10%), and 3 are too large in size; the changes between them are 71% off (mark 50%), and 24 of 27 go the right way. This missed our marks. A search with twice the effort, from another seed, found a lower form, by over 0.02 J/m², in 3 of 34 films with an ending or moved ions that keep their phase. The largest gain was 0.09 J/m², or 8% of their mean surface energy. The records give the forms so found, but a film with no such start may have missed as much. With hydrogen on the faces, the levels depend on which of several nearly tied arrangements is lowest. In 33 of our first 94 watered films with several forms, those within 0.1 eV of each other differed by over 0.5 eV in the vacuum's step, and by up to 1.9 eV, or 30% of an ionisation energy. One-shot gaps are wider than self-consistent ones by 10% in TiO2, 32% in CeO2, and within 5% of them in our other compounds that had both."}, {"for": ["2 × (O replaced by 2 F) on each face"], "about": "Single points, in VASP unless another code is named, on r²SCAN+rVV10 structures that the learned potential PET-MAD searched, at 0 K with static nuclei. One-shot HSE06 is HSE06's energy and levels on r²SCAN+rVV10's orbitals, without self-consistency. The crystals' ionisation energies in HSE06, one-shot or self-consistent, against 9 from photoemission on oxides and GaN: 7% off on average (our mark is 10%), and 3 are too large in size; the changes between them are 71% off (mark 50%), and 24 of 27 go the right way. This missed our marks. A search with twice the effort, from another seed, found a lower form, by over 0.02 J/m², in 3 of 34 films with an ending or moved ions that keep their phase. The largest gain was 0.09 J/m², or 8% of their mean surface energy. The records give the forms so found, but a film with no such start may have missed as much. One-shot gaps are wider than self-consistent ones by 10% in TiO2, 32% in CeO2, and within 5% of them in our other compounds that had both."}], "members": [{"member": "bare", "note": "A film that we count as having left this phase is 0.44 J/m² lower in r²SCAN+rVV10. Any faces with which it leaves its phase are passed over, so its faces needn't be those that it has at other thicknesses. The lowest form with which it passes our marks differs from those of the like films of HfO2 and Hf0.5Zr0.5O2.", "r²SCAN+rVV10": 3.5, "one-shot HSE06": 4.7, "HSE06": 4.57}, {"member": "2 × (H2O taken up) on each face", "note": "The bare film that its change counts from is only metastable, 0.44 J/m² over one that has left the phase, in r²SCAN+rVV10.", "r²SCAN+rVV10": 4.64, "one-shot HSE06": 5.87, "HSE06": 5.78}, {"member": "2 × (O replaced by 2 F) on each face", "note": "The bare film that its change counts from is only metastable, 0.44 J/m² over one that has left the phase, in r²SCAN+rVV10.", "r²SCAN+rVV10": 4.63, "one-shot HSE06": 5.87, "HSE06": 5.78}], "agreement": {"margin": 0.05, "all methods": {"on_each_member's_sign": {"agree": 3, "disagree": 0}, "on_each_pair's_order": {"agree": 2, "disagree": 0, "too_close_to_tell": 1}}, "one-shot HSE06 against r²SCAN+rVV10": {"on_each_member's_sign": {"agree": 3, "disagree": 0}, "on_each_pair's_order": {"agree": 2, "disagree": 0, "too_close_to_tell": 1}, "mean_difference": 1.22, "mean_absolute_difference_as_percent_of_the_mean_size": 28.7, "mean_absolute_difference_in_changes_between_members_as_percent_of_their_mean_size": 3.5}, "HSE06 against r²SCAN+rVV10": {"on_each_member's_sign": {"agree": 3, "disagree": 0}, "on_each_pair's_order": {"agree": 2, "disagree": 0, "too_close_to_tell": 1}, "mean_difference": 1.12, "mean_absolute_difference_as_percent_of_the_mean_size": 26.3, "mean_absolute_difference_in_changes_between_members_as_percent_of_their_mean_size": 7.0}}}, {"quantity": "the crystal's ionisation energy through the film's faces, as their mean, in eV", "methods_and_checks": [{"for": ["bare"], "about": "Single points, in VASP unless another code is named, on r²SCAN+rVV10 structures that the learned potential PET-MAD searched, at 0 K with static nuclei. One-shot HSE06 is HSE06's energy and levels on r²SCAN+rVV10's orbitals, without self-consistency. The crystals' ionisation energies in HSE06, one-shot or self-consistent, against 9 from photoemission on oxides and GaN: 7% off on average (our mark is 10%), and 3 are too large in size; the changes between them are 71% off (mark 50%), and 24 of 27 go the right way. This missed our marks. A search with twice the effort, from another seed, found a lower form, by over 0.02 J/m², in 0 of 40 bare films that keep their phase. The largest gain was 0.00 J/m², or 0% of their mean surface energy. The records give the forms so found, but a film with no such start may have missed as much. One-shot gaps are wider than self-consistent ones by 10% in TiO2, 32% in CeO2, and within 5% of them in our other compounds that had both."}, {"for": ["2 × (H2O taken up) on each face"], "about": "Single points, in VASP unless another code is named, on r²SCAN+rVV10 structures that the learned potential PET-MAD searched, at 0 K with static nuclei. One-shot HSE06 is HSE06's energy and levels on r²SCAN+rVV10's orbitals, without self-consistency. The crystals' ionisation energies in HSE06, one-shot or self-consistent, against 9 from photoemission on oxides and GaN: 7% off on average (our mark is 10%), and 3 are too large in size; the changes between them are 71% off (mark 50%), and 24 of 27 go the right way. This missed our marks. A search with twice the effort, from another seed, found a lower form, by over 0.02 J/m², in 3 of 34 films with an ending or moved ions that keep their phase. The largest gain was 0.09 J/m², or 8% of their mean surface energy. The records give the forms so found, but a film with no such start may have missed as much. With hydrogen on the faces, the levels depend on which of several nearly tied arrangements is lowest. In 33 of our first 94 watered films with several forms, those within 0.1 eV of each other differed by over 0.5 eV in the vacuum's step, and by up to 1.9 eV, or 30% of an ionisation energy. One-shot gaps are wider than self-consistent ones by 10% in TiO2, 32% in CeO2, and within 5% of them in our other compounds that had both."}, {"for": ["2 × (O replaced by 2 F) on each face"], "about": "Single points, in VASP unless another code is named, on r²SCAN+rVV10 structures that the learned potential PET-MAD searched, at 0 K with static nuclei. One-shot HSE06 is HSE06's energy and levels on r²SCAN+rVV10's orbitals, without self-consistency. The crystals' ionisation energies in HSE06, one-shot or self-consistent, against 9 from photoemission on oxides and GaN: 7% off on average (our mark is 10%), and 3 are too large in size; the changes between them are 71% off (mark 50%), and 24 of 27 go the right way. This missed our marks. A search with twice the effort, from another seed, found a lower form, by over 0.02 J/m², in 3 of 34 films with an ending or moved ions that keep their phase. The largest gain was 0.09 J/m², or 8% of their mean surface energy. The records give the forms so found, but a film with no such start may have missed as much. One-shot gaps are wider than self-consistent ones by 10% in TiO2, 32% in CeO2, and within 5% of them in our other compounds that had both."}], "members": [{"member": "bare", "note": "A film that we count as having left this phase is 0.44 J/m² lower in r²SCAN+rVV10. Any faces with which it leaves its phase are passed over, so its faces needn't be those that it has at other thicknesses. The lowest form with which it passes our marks differs from those of the like films of HfO2 and Hf0.5Zr0.5O2.", "r²SCAN+rVV10": 7.88, "one-shot HSE06": 8.63, "HSE06": 8.65}, {"member": "2 × (H2O taken up) on each face", "note": "The bare film that its change counts from is only metastable, 0.44 J/m² over one that has left the phase, in r²SCAN+rVV10.", "r²SCAN+rVV10": 6.28, "one-shot HSE06": 7.03, "HSE06": 7.02}, {"member": "2 × (O replaced by 2 F) on each face", "note": "The bare film that its change counts from is only metastable, 0.44 J/m² over one that has left the phase, in r²SCAN+rVV10.", "r²SCAN+rVV10": 9.39, "one-shot HSE06": 10.13, "HSE06": 10.26}], "agreement": {"margin": 0.05, "all methods": {"on_each_member's_sign": {"agree": 3, "disagree": 0}, "on_each_pair's_order": {"agree": 3, "disagree": 0}}, "one-shot HSE06 against r²SCAN+rVV10": {"on_each_member's_sign": {"agree": 3, "disagree": 0}, "on_each_pair's_order": {"agree": 3, "disagree": 0}, "mean_difference": 0.747, "mean_absolute_difference_as_percent_of_the_mean_size": 9.5, "mean_absolute_difference_in_changes_between_members_as_percent_of_their_mean_size": 0.3}, "HSE06 against r²SCAN+rVV10": {"on_each_member's_sign": {"agree": 3, "disagree": 0}, "on_each_pair's_order": {"agree": 3, "disagree": 0}, "mean_difference": 0.793, "mean_absolute_difference_as_percent_of_the_mean_size": 10.1, "mean_absolute_difference_in_changes_between_members_as_percent_of_their_mean_size": 4.2}}}, {"quantity": "the mean surface stress, in N/m", "methods_and_checks": [{"for": ["bare"], "about": "Single points, in VASP unless another code is named, on r²SCAN+rVV10 structures that the learned potential PET-MAD searched, at 0 K with static nuclei. One-shot HSE06 is HSE06's energy and levels on r²SCAN+rVV10's orbitals, without self-consistency. It hasn't been checked against measurements. A search with twice the effort, from another seed, found a lower form, by over 0.02 J/m², in 0 of 40 bare films that keep their phase. The largest gain was 0.00 J/m², or 0% of their mean surface energy. The records give the forms so found, but a film with no such start may have missed as much."}, {"for": ["2 × (H2O taken up) on each face", "2 × (O replaced by 2 F) on each face"], "about": "Single points, in VASP unless another code is named, on r²SCAN+rVV10 structures that the learned potential PET-MAD searched, at 0 K with static nuclei. One-shot HSE06 is HSE06's energy and levels on r²SCAN+rVV10's orbitals, without self-consistency. It hasn't been checked against measurements. A search with twice the effort, from another seed, found a lower form, by over 0.02 J/m², in 3 of 34 films with an ending or moved ions that keep their phase. The largest gain was 0.09 J/m², or 8% of their mean surface energy. The records give the forms so found, but a film with no such start may have missed as much."}], "members": [{"member": "bare", "note": "A film that we count as having left this phase is 0.44 J/m² lower in r²SCAN+rVV10. Any faces with which it leaves its phase are passed over, so its faces needn't be those that it has at other thicknesses. The lowest form with which it passes our marks differs from those of the like films of HfO2 and Hf0.5Zr0.5O2.", "r²SCAN+rVV10": -0.43}, {"member": "2 × (H2O taken up) on each face", "note": "The bare film that its change counts from is only metastable, 0.44 J/m² over one that has left the phase, in r²SCAN+rVV10.", "r²SCAN+rVV10": -0.27}, {"member": "2 × (O replaced by 2 F) on each face", "note": "The bare film that its change counts from is only metastable, 0.44 J/m² over one that has left the phase, in r²SCAN+rVV10.", "r²SCAN+rVV10": -0.02}]}, {"quantity": "the polar shift in the film's middle, as a percentage of the crystal's", "methods_and_checks": [{"for": ["bare"], "about": "Single points, in VASP unless another code is named, on r²SCAN+rVV10 structures that the learned potential PET-MAD searched, at 0 K with static nuclei. One-shot HSE06 is HSE06's energy and levels on r²SCAN+rVV10's orbitals, without self-consistency. It hasn't been checked against measurements. A search with twice the effort, from another seed, found a lower form, by over 0.02 J/m², in 0 of 40 bare films that keep their phase. The largest gain was 0.00 J/m², or 0% of their mean surface energy. The records give the forms so found, but a film with no such start may have missed as much."}, {"for": ["2 × (H2O taken up) on each face"], "about": "Single points, in VASP unless another code is named, on r²SCAN+rVV10 structures that the learned potential PET-MAD searched, at 0 K with static nuclei. One-shot HSE06 is HSE06's energy and levels on r²SCAN+rVV10's orbitals, without self-consistency. It hasn't been checked against measurements. A search with twice the effort, from another seed, found a lower form, by over 0.02 J/m², in 3 of 34 films with an ending or moved ions that keep their phase. The largest gain was 0.09 J/m², or 8% of their mean surface energy. The records give the forms so found, but a film with no such start may have missed as much. With hydrogen on the faces, the levels depend on which of several nearly tied arrangements is lowest. In 33 of our first 94 watered films with several forms, those within 0.1 eV of each other differed by over 0.5 eV in the vacuum's step, and by up to 1.9 eV, or 30% of an ionisation energy."}, {"for": ["2 × (O replaced by 2 F) on each face"], "about": "Single points, in VASP unless another code is named, on r²SCAN+rVV10 structures that the learned potential PET-MAD searched, at 0 K with static nuclei. One-shot HSE06 is HSE06's energy and levels on r²SCAN+rVV10's orbitals, without self-consistency. It hasn't been checked against measurements. A search with twice the effort, from another seed, found a lower form, by over 0.02 J/m², in 3 of 34 films with an ending or moved ions that keep their phase. The largest gain was 0.09 J/m², or 8% of their mean surface energy. The records give the forms so found, but a film with no such start may have missed as much."}], "members": [{"member": "bare", "note": "A film that we count as having left this phase is 0.44 J/m² lower in r²SCAN+rVV10. Any faces with which it leaves its phase are passed over, so its faces needn't be those that it has at other thicknesses. The lowest form with which it passes our marks differs from those of the like films of HfO2 and Hf0.5Zr0.5O2.", "r²SCAN+rVV10": 80.0}, {"member": "2 × (H2O taken up) on each face", "note": "The bare film that its change counts from is only metastable, 0.44 J/m² over one that has left the phase, in r²SCAN+rVV10.", "r²SCAN+rVV10": 95.0}, {"member": "2 × (O replaced by 2 F) on each face", "note": "The bare film that its change counts from is only metastable, 0.44 J/m² over one that has left the phase, in r²SCAN+rVV10.", "r²SCAN+rVV10": 103.0}]}]}